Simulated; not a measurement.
{"formula": "Li2In2SiSe6", "space_group": "Cc", "property": "relaxed structure and ground state", "method": {"name": "vdW-DF3-opt2", "program": "VASP 6.6.1", "in_general": "The crystal is relaxed with density functional theory in VASP, a plane-wave PAW code, using vdW-DF3-opt2, a nonlocal van der Waals functional, with spin. DFT starts from a learned potential's guess (PET-MAD or PET-OMat) where that lies near the starting structure, and from the starting structure too where the guess goes far. A few collinear magnetic orders are tried wherever a moment survives, and the relaxation keeps the starting symmetry unless such an order lowers it. All this is at 0 K, for perfectly ordered crystals, without zero-point energy, spin–orbit coupling or a Hubbard U. VASP gives the energies, forces and stresses, and our own optimiser moves the atoms and the cell, with the stress corrected for the finite cutoff."}, "values": {"volume_Å3_per_atom": 25.11, "density_g_per_cm3": 4.48, "formation_energy_eV_per_atom": -0.735, "band_gap_eV": 1.34, "least_direct_gap_eV": 1.34, "magnetic_order": "none"}, "structure": {"cell": {"a": 12.686, "b": 7.337, "c": 12.643, "beta": 110.15}, "sites": [["Li", "4a", 0, 0.1035, 0], ["Li", "4a", 0.212, 0.3073, 0.6676], ["In", "4a", 0.0236, 0.3999, 0.3148], ["In", "4a", 0.3436, 0.0684, 0.0114], ["Si", "4a", 0.2761, 0.2326, 0.2533], ["Se", "4a", 0.0199, 0.2519, 0.5021], ["Se", "4a", 0.196, 0.2694, 0.0634], ["Se", "4a", 0.2034, 0.0228, 0.8023], ["Se", "4a", 0.2342, 0.4801, 0.341], ["Se", "4a", 0.3954, 0.2417, 0.6227], ["Se", "4a", 0.466, 0.2504, 0.3014]], "relaxed_in": "vdW-DF3-opt2", "starting_structure": "a measured one from the Crystallography Open Database", "before_relaxation": {"space_group": "Cc", "cell": {"a": 12.621, "b": 7.379, "c": 12.58, "beta": 109.7}, "sites": [["Li", "4a", 0, 0.099, 0], ["Li", "4a", 0.2094, 0.312, 0.6569], ["In", "4a", 0.0208, 0.4053, 0.3112], ["In", "4a", 0.3433, 0.0672, 0.0079], ["Si", "4a", 0.2745, 0.2318, 0.2524], ["Se", "4a", 0.0157, 0.2563, 0.4948], ["Se", "4a", 0.1995, 0.2632, 0.0634], ["Se", "4a", 0.2034, 0.0186, 0.8032], ["Se", "4a", 0.2287, 0.4793, 0.3331], ["Se", "4a", 0.3962, 0.2323, 0.6213], ["Se", "4a", 0.4631, 0.2473, 0.3029]]}}, "measured": ["Measured at an unlisted temperature: a = 12.621 Å, b = 7.379 Å, c = 12.580 Å and β = 109.70° (Yin et al., Inorganic Chemistry, 2012; COD 4329225). The relaxed volume is 0.2% larger. In the measured cell, the relaxed fractional coordinates put every atom within 0.10 Å of its measured place."], "notes_on_the_results": {"notes": ["Relaxed Li₂In₂SiSe₆: space group Cc, 22 atoms in the primitive cell, 25.11 Å³ per atom, 4.48 g/cm³", "Neighbours: Li1 and Li2 have 5 Se (4 at 2.62 to 2.72 and 1 at 3.33 to 3.35 Å) [more Se from 3.92 Å]. In1 and In2 have 4 Se at 2.62 to 2.66 Å [InSe₄, with angles of 92 to 119°]. Si has 4 Se (1 at 2.27 and 3 at 2.28 Å) [SiSe₄ tetrahedron, angles 103 to 118°]. Se1 has 2 Li at 2.62 and 2.64 Å and 2 In at 2.62 and 2.63 Å. Se2 and Se4 have 1 Si at 2.28 Å, 2 Li (1 at 2.63 and 1 at 3.33 to 3.35 Å) and 1 In at 2.64 Å. Se3 and Se6 have 1 Si at 2.27 to 2.28 Å, 1 In at 2.65 to 2.66 Å and 1 Li at 2.63 to 2.72 Å. Se5 has 2 Li at 2.62 Å and 2 In at 2.63 and 2.64 Å. The shortest Li–Si distance is 3.55 Å, In–Si 3.65 Å, In–In 3.92 Å and Li–In 3.97 Å.", "DFT ends in this structure both from the starting structure and from a learned potential's guess.", "Formation energy: −0.735 eV per atom, from bcc Li (space group Im-3m), tetragonal In (space group I4/mmm), Si (space group Fd-3m) and trigonal Se (space group P3_121).", "Magnetism: no moments survive from a start with parallel spins.", "Band gap (vdW-DF3-opt2): 1.34 eV, direct, at Γ."]}, "run_times": {"this_calculation": ["The learned potential PET-MAD, first guess at the structure, which DFT may not use (22 atoms): 19 s on 4 vCPUs (AMD EPYC).", "VASP, vdW-DF3-opt2 single point, 3 runs (22 atoms): from 2.2 min (32 k-points) to 3.3 min (15 k-points, spin-polarised, light settings) on 32 vCPUs, summing to 7.8 min.", "The learned potential PET-OMat, finite-difference Hessian to precondition DFT's relaxation, 2 runs (22 atoms): 15 to 17 s each on 4 vCPUs (AMD EPYC).", "VASP, vdW-DF3-opt2 relaxation, 2 runs (22 atoms): 3.5 min (15 k-points, 4 steps) and 3.5 min (9 k-points, 5 steps) on 32 vCPUs.", "VASP, vdW-DF3-opt2 single point with band energies (22 atoms, 24 k-points, bands at 59 k-points): 4.6 min on 32 vCPUs (Intel Xeon).", "Together these used 10 vCPU-hours."]}}